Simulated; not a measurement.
{"formula": "Y2W2O9", "space_group": "Pbcn", "property": "spin–orbit splittings at the band edges", "method": {"name": "r²SCAN with spin–orbit coupling", "program": "dft", "known_error": "In our tests on 11 semiconductors with no atom heavier than tellurium, r²SCAN's split-off energies were typically 5% under the measured ones (in Carrier and Wei, arXiv:cond-mat/0403409), while its gaps are usually too narrow, and its spin splittings have had only one test against measurement (Sakano et al., arXiv:1205.3005)."}, "notes": ["The bands, and so the gap, were made self-consistent with spin–orbit coupling, with no atom moved.", "The crystal has an inversion, which with time reversal keeps every level twofold, so no band's spins are split.", "Coordinates of k are in the reciprocal axes of the conventional cell.", "The remaining notes are on the crystal's structure and ground state.", "The gap in r²SCAN is typically 20 to 30% too narrow, by our tests."], "values": {"r²SCAN_gap_without_the_coupling_eV": 2.79, "r²SCAN_gap_with_the_coupling_eV": 2.73, "valence_top_at": "zone-boundary point k = (0, 0, 0.5)", "conduction_bottom_at": "near k = (0, 0.19, 0)", "valence_spin_splitting_meV": 0, "valence_spin_splitting_coefficient_α_eV_Å": 0, "conduction_spin_splitting_meV": 0, "conduction_spin_splitting_coefficient_α_eV_Å": 0}, "structure": {"cell": {"a": 22.969, "b": 5.318, "c": 5.535}, "sites": [["Y", "8d", 0.2017, 0.2244, 0.0472], ["W", "8d", 0.0756, 0.2546, 0.6378], ["O", "4c", 0, 0.6515, 0.25], ["O", "8d", 0.0552, 0.066, 0.3934], ["O", "8d", 0.1, 0.461, -0.0116], ["O", "8d", 0.1463, 0.1148, 0.6986], ["O", "8d", 0.2402, 0.4967, 0.3036]], "relaxed_in": "r²SCAN", "starting_structure": "a calculated one from the Materials Project"}, "ground_state": {"method": "r²SCAN", "program": "dft", "energy_above_hull_meV_per_atom": 63, "magnetic_order": "none"}, "notes_on_the_results": {"notes": ["Without the coupling, neither edge is a threefold level that lies clear of the other bands, so no split-off energy is given.", "The remaining notes are on the crystal's structure and ground state.", "Another structure of this formula, one from the Materials Project in space group P-1, lies 20 meV per atom below the crystal."]}, "run_times": {"this_property": ["r²SCAN+SOC single point with band energies (52 atoms, 18 k-points, with a search for the band edges over many further k-points): 36 s on 16 vCPUs (AMD EPYC)."]}}